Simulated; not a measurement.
{"formula": "Ni5P6TeO24", "space_group": "R3", "property": "effective masses", "method": {"name": "r²SCAN+U without spin–orbit coupling or phonons, as the bare bands' conductivity masses, averaged over each edge's carriers at 300 K", "program": "The DFT code and BoltzTraP2 26.3.1"}, "notes": ["A carrier's mass is the harmonic mean over directions.", "The distance to the next band is the least at one k-point, among the states within 0.1 eV of the edge.", "The moments are held in their order, which a real crystal may have lost at 300 K. Another order, even of nearly the same energy, can halve or double a heavy mass.", "Values are capped at 50 mₑ. A heavier mass is only rough, and the interpolation's noise can make it far too light.", "These masses can depend strongly on the U, and with the same U two codes differed by a quarter in one of our tests. Real carriers in such a crystal may hop as small polarons, which are left out.", "The remaining notes are on the crystal's structure and ground state.", "In our tests on oxides of divalent Mn or Ni, the gap in r²SCAN with a U was mostly too narrow, by up to 1.8 eV.", "r²SCAN+U can choose the wrong magnetic order, or give one to a crystal that really has none."], "caution": "Some of these results are doubtful; see the notes after them.", "structure": {"cell": {"a": 8.508, "c": 20.434}, "sites": [["Ni", "3a", 0, 0, 0], ["Ni", "3a", 0, 0, 0.1351], ["Ni", "3a", 0, 0, 0.3556], ["Ni", "3a", 0, 0, 0.496], ["Ni", "3a", 0, 0, 0.6374], ["P", "9b", 0.008, 0.7122, 0.2437], ["P", "9b", 0.0395, 0.3688, 0.4093], ["Te", "3a", 0, 0, 0.8526], ["O", "9b", 0.0086, 0.8006, 0.1804], ["O", "9b", -0.0076, 0.7973, 0.3051], ["O", "9b", -0.0024, 0.8273, 0.5711], ["O", "9b", 0.0166, 0.8404, 0.917], ["O", "9b", 0.1336, 0.4763, 0.4758], ["O", "9b", 0.1537, 0.4929, 0.0915], ["O", "9b", 0.169, 0.4569, 0.3537], ["O", "9b", 0.1756, 0.47, 0.7329]], "relaxed_in": "r²SCAN+U (U = 2.4 eV on Ni)", "starting_structure": "a calculated one from the Alexandria database"}, "values": {"electron_mass_mₑ": 5.1, "electron_masses_by_direction_mₑ": {"in the ab plane": 3.4, "along c": "over 50"}, "electron_density_of_states_mass_mₑ": 6.1, "effective_density_of_conduction_states_at_300_K_per_cm3": 3.8e+20, "distance_to_the_next_conduction_band_of_its_spin_eV": 0.09, "hole_mass_mₑ": 11, "hole_masses_by_direction_mₑ": {"in the ab plane": 7.3, "along c": "over 50"}, "hole_density_of_states_mass_mₑ": 8.4, "effective_density_of_valence_states_at_300_K_per_cm3": 6.1e+20, "distance_to_the_next_valence_band_of_its_spin_eV": 0.05}, "ground_state": {"method": "r²SCAN+U", "program": "dft", "energy_above_hull_meV_per_atom": 111, "magnetic_order": "antiferromagnetic"}, "notes_on_the_results": {"notes": ["Electrons: 3.40 mₑ in the ab plane and 14000 along c, with a harmonic mean of 5.11. Their density-of-states mass, with all bands and valleys, is 6.08 mₑ. At the edge's own wavevector, the next band of its spin lies 0.20 eV higher. Among the states within 0.1 eV of the edge, that vertical distance falls to about 0.09 eV.", "Holes: 7.31 mₑ in the ab plane and 450 along c, with a harmonic mean of 10.9. Their density-of-states mass, with all bands and valleys, is 8.37 mₑ. At the edge's own wavevector, the next band of its spin lies 0.14 eV lower. Among the states within 0.1 eV of the edge, that vertical distance falls to about 0.05 eV.", "The gap of these bands, 0.15 eV, is well under HSE06's, 0.35, but HSE06 can overstate the gaps of such compounds, so either may be the nearer.", "The real crystal may be a metal, without these band edges.", "The magnetic cell is twice as large as the crystal's primitive cell. That folds the bands, so the next band can be the same one, brought from another wavevector.", "The remaining notes are on the crystal's structure and ground state.", "The ground state's band edges weren't searched for again with spin–orbit coupling, so its gap with that may be too wide."], "on_the_method": {"known_error": "We have no test on magnets or on bands as narrow as its electrons' and holes', whose masses depend strongly on the functional and the U, and whose real carriers often hop as small polarons."}}, "run_times": {"this_property": ["r²SCAN+U single point with band energies, 8 runs (72 atoms, 108 k-points, spin-polarised): from 94 s (bands at 2 k-points) to 11 min (bands at 160 k-points) on 16 vCPUs (AMD EPYC), summing to 53 min.", "BoltzTraP2, band interpolation and Boltzmann transport (72 atoms, 22 bands, 140 irreducible k-points): 5 s on 4 vCPUs (AMD EPYC).", "Together these used 14 vCPU-hours."]}}